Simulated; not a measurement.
{"material": "amorphous Ta₇₄Ti₂₆ oxide", "nominal_atomic_percent": {"O": 70.33, "Ta": 21.96, "Ti": 7.72}, "how_its_cells_were_made": "The learned potential PET-MAD-S 1.6 cooled 6 melts of about 100 atoms (starting temperature 4000 to 4400 K) at 88 to 96 K/ps, with its pressure corrected to DFT's, to 45% of their starting temperature, and then to 300 K in a few ps. VASP, in r²SCAN+rVV10 without spin, then relaxed each glass's atoms and volume at 0 K. Springs kept the hot anions from pairing. So fast a quench leaves more disorder than a real glass has, and the composition may really crystallise or unmix.", "cell": "Number 1 of 6. One cell's values scatter about the glass's.", "atoms_in_the_cell": {"O": 71, "Ta": 22, "Ti": 8}, "structure": {"method": "A learned potential's quench, last relaxed in r²SCAN+rVV10 by our DFT code.", "cubic_cell_side_angstrom": 11.148, "positions_angstrom": {"O": [[9.7, 0.09, 3.72], [2.53, 2.67, 5.68], [5.87, 1.16, 7.04], [0.97, 0.56, 6.91], [1.19, 11.11, 9.54], [4.83, 9.12, 6.86], [10.32, 5.08, 8.0], [10.81, 6.71, 1.63], [7.32, 10.38, 7.91], [2.44, 8.01, 5.5], [5.2, 6.58, 0.68], [5.07, 2.93, 4.95], [3.79, 5.24, 9.58], [2.74, 10.01, 3.68], [3.25, 1.43, 7.98], [2.59, 2.74, 2.86], [8.69, 8.23, 0.48], [11.02, 6.73, 4.7], [4.55, 5.7, 2.89], [7.58, 10.38, 1.95], [0.55, 4.43, 5.46], [8.88, 5.56, 3.28], [4.46, 9.01, 1.62], [9.13, 3.67, 5.93], [1.27, 6.15, 7.1], [1.99, 7.83, 8.59], [3.0, 0.26, 1.21], [4.99, 8.41, 4.19], [7.38, 0.61, 10.52], [9.86, 10.6, 10.93], [5.99, 3.92, 1.05], [1.88, 3.6, 8.56], [5.24, 6.03, 7.3], [0.38, 1.64, 1.57], [8.21, 5.83, 0.6], [1.68, 5.23, 3.41], [0.07, 9.54, 5.18], [0.65, 1.53, 4.33], [5.98, 2.96, 9.61], [10.46, 8.04, 7.24], [11.06, 8.32, 9.87], [10.63, 3.69, 3.37], [8.66, 3.67, 9.72], [8.86, 6.42, 5.85], [7.05, 7.56, 2.5], [3.41, 3.44, 0.44], [2.21, 7.69, 2.46], [7.98, 1.83, 7.97], [9.45, 0.7, 6.27], [1.17, 5.91, 9.89], [7.36, 4.68, 7.61], [0.71, 4.22, 0.79], [2.74, 5.89, 0.57], [10.76, 2.35, 8.24], [9.31, 6.75, 9.38], [2.32, 8.74, 11.05], [7.08, 7.61, 8.21], [8.8, 3.16, 1.18], [3.37, 5.32, 5.35], [6.64, 5.53, 9.93], [6.96, 9.04, 10.23], [8.43, 9.27, 5.53], [4.69, 3.55, 7.3], [6.42, 5.66, 5.14], [7.08, 0.15, 4.78], [5.18, 10.88, 9.21], [0.76, 9.9, 1.43], [9.33, 8.47, 3.34], [1.59, 2.24, 10.49], [3.86, 0.08, 5.53], [4.59, 8.02, 9.46]], "Ta": [[7.6, 4.09, 0.08], [7.76, 7.16, 10.13], [9.32, 3.49, 7.91], [2.95, 7.27, 9.99], [8.09, 10.18, 0.18], [6.43, 1.24, 8.98], [2.05, 4.22, 10.31], [9.91, 4.97, 4.83], [2.6, 9.52, 1.9], [1.45, 1.62, 8.49], [0.48, 9.83, 10.69], [8.27, 10.19, 3.78], [0.05, 6.83, 8.49], [4.15, 1.78, 6.24], [5.25, 7.48, 2.44], [5.75, 9.21, 8.47], [2.25, 1.93, 1.22], [5.38, 4.73, 8.61], [3.75, 9.31, 5.22], [11.03, 0.24, 5.42], [1.71, 6.21, 5.35], [9.03, 7.04, 2.13]], "Ti": [[7.66, 0.36, 6.53], [1.4, 6.15, 1.92], [1.48, 3.15, 4.32], [10.59, 3.18, 1.66], [7.21, 6.23, 6.7], [5.0, 4.63, 5.62], [4.5, 4.99, 1.23], [9.96, 8.2, 5.51]]}}, "density": {"method": "The volume that VASP's r²SCAN+rVV10 gave after the learned potential's quench.", "known_error": "It was 4% from the measured density (root mean square) in 45 oxide glasses and dense films.", "g_per_cm3": 6.59}, "thermal_conductivity": {"method": "Calculated by the harmonic theory of Allen and Feldman, in r²SCAN+rVV10 without spin, by our plane-wave PAW DFT code. That relaxed the cell's atoms again at its volume, to 0.003 eV/Å, and found its force constants by perturbation theory, at 500 eV and Γ. They were interpolated to 4×4×4 wavevectors, with the long-ranged forces of the Born charges. A mode's diffusivity sums its couplings to the others by the heat flux, and we gave that sum's delta function a Gaussian's standard deviation of 1.1 meV, which is four spacings of the lower half of the modes. The modes have Bose–Einstein statistics, and the structure is frozen at every temperature. Anharmonicity, the long free paths of sound waves, any electrons' heat and a film's interfaces are left out.", "known_error": "It usually reads low, and it failed its check on films. For about 55 bulk oxide glasses at room temperature, it gave a median 0.8 of the measured value, and 0.65 to 1.1 for eight in ten. About a quarter of those were measured as diffusivities, which we multiplied by our own heat capacities. For 19 oxide and nitride films the median was 0.8 too, but that range was 0.5 to 1.6, and it predicted the changes between one laboratory's films no better than assuming none. In–Zn and In–Ga–Zn oxides read 0.45 to 0.75, and no oxide of Hf or Zr could be checked. Other temperatures are nearly unchecked, and the cold values can be much lower still, as Si₃N₄'s was at 100 K.", "cautions": ["Some of these results are doubtful; see the notes after them."], "at_300_k_w_per_m_k": 0.663, "along_x_y_and_z_at_300_k_w_per_m_k": [0.652, 0.672, 0.666], "by_temperature_w_per_m_k": {"100 K": 0.342, "150 K": 0.462, "200 K": 0.549, "250 K": 0.614, "300 K": 0.663, "400 K": 0.729, "500 K": 0.768, "600 K": 0.792}, "notes_on_the_results": {"cautions": ["In this cell, some interpolated modes away from Γ are imaginary, and are left out."]}}, "dielectric_response": {"method": "Perturbation theory in r²SCAN+rVV10 by our DFT code, on a shifted 2×2×2 mesh, with the ions' part from the harmonic modes at Γ. One soft mode can dominate that part in a cell.", "known_error": "These weren't themselves checked against measurements. In 356 oxide cells both constants were a median 2% above those of a method in VASP, whose static constant erred by about 25% against measured oxides. That one was 1.6 to 1.8 times too high for five of nine films with much La or Zr, and only 0.4 to 0.6 of the four highest measured constants, those of Nb₂O₅, SrTa₂O₆, LaLuO₃ and a bismuth borate.", "electronic_dielectric_constant": 4.37, "static_dielectric_constant": 22.9, "mean_born_charges_e": {"O": -2.49, "Ta": 6.3, "Ti": 4.74}}, "run_times": ["r²SCAN+rVV10 relaxation, perturbation theory with a field and Allen–Feldman sums in our DFT code (101 atoms): 591 s on 16 vCPUs (AMD EPYC)."]}